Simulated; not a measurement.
{"formula": "Cu2ZrTeSe2", "space_group": "C2/m", "property": "refractive index and optical absorption", "method": {"name": "r²SCAN by independent particles, moved to HSE06's gap, without excitons, local fields, phonons or spin–orbit coupling", "program": "dft", "known_error": "In our tests on 54 crystals with direct gaps over 1.2 eV, it missed the refractive index measured below the gap by 3% on average, while Abbe numbers were about a quarter too high, and absorption near the edge was often only half the measured."}, "notes": ["If p, d or f levels of Te form a band edge, spin–orbit coupling mixes them, which can brighten a weak or forbidden transition, though not one that parity forbids, and can shrink the spread between polarisations.", "The onsets share the error of HSE06's gap. In our tests on nine compounds of Cu with an early transition metal, HSE06 was usually too wide, by 0.3 eV on average, and in two such oxides of Ag it was within 0.25.", "Coordinates of k are in the reciprocal axes of the conventional cell.", "The remaining notes are on the crystal's structure and ground state.", "r²SCAN puts Cu's and Ag's filled d levels too high, so such a compound's gap is typically 0.6 to 1.1 eV too narrow, and can close."], "caution": "Some of these results are doubtful; see the notes after them.", "structure": {"cell": {"a": 19.892, "b": 3.933, "c": 6.988, "beta": 99.03}, "sites": [["Cu", "4i", 0.0505, 0, 0.1472], ["Cu", "4i", 0.288, 0, 0.5615], ["Zr", "4i", 0.3478, 0, 0.9567], ["Te", "4i", 0.0783, 0, 0.7971], ["Se", "4i", 0.2466, 0, 0.2193], ["Se", "4i", 0.4094, 0, 0.6621]], "relaxed_in": "r²SCAN", "starting_structure": "a calculated one from the Open Quantum Materials Database"}, "values": {"refractive_index_at_long_wavelengths": 3.48, "electronic_permittivity": 12.1, "refractive_index_at_589_nm": 3.73, "refractive_index_at_589_nm_by_polarisation": {"along b": 3.45, "at 40° from c": 3.72, "at 31° from a": 4.0}, "birefringence_at_long_wavelengths": 0.386, "birefringence_at_589_nm": 0.553, "abbe_number": null, "onset_of_direct_absorption_at_1_per_μm_eV": 0.85, "onset_above_band_gap_eV": 0.31, "onset_of_direct_absorption_at_10_per_μm_eV": 1.51, "direct_absorption_at_589_nm_per_μm": 21, "efficiency_of_an_ideal_solar_cell_0.5_μm_thick_by_direct_absorption_percent": 13.0}, "ground_state": {"method": "r²SCAN", "program": "dft", "energy_above_hull_meV_per_atom": 54, "magnetic_order": "none"}, "notes_on_the_results": {"notes": ["Every transition is moved up by 0.42 eV, which makes the least direct gap 0.84 eV, as in HSE06. The band gap in HSE06 is 0.54 eV, and without phonons nothing is absorbed between the two.", "The transition across r²SCAN's least direct gap, at the zone-boundary point k = (0, 0, 0.5), is forbidden or nearly so: its Kane energy 2|p|²/m is under 0.01 eV. The first transition at that point whose mean Kane energy is 1 eV or more lies 0.71 eV higher.", "Some polarisation reaches 1 per μm at 0.84 eV, and at 1.21 eV all of them do, a spread of 0.37 eV. The first polarisation lies along b and the last at 18° from c, 90° apart.", "Up to 8 eV, the mean ε₂, smoothed by 0.1 eV, has peaks of 11 at 3.2 eV and 8.4 at 4.3 eV.", "Light of 589 nm lies above the direct gap, so the index there is the real part of a complex one, which we haven't tested and which can change fast with the wavelength. The mean index doesn't rise from 656 nm to 486, where it is 3.75 and 3.63, so it has no Abbe number.", "Sunlight (AM1.5G) offers 65.5 mA/cm² above the band gap of 0.54 eV, of which a film 500 nm thick on a mirror, with no reflection at its front, absorbs 52.3 by direct transitions. With only the radiative loss of a perfect absorber with that gap, a film's efficiency would be 13.0%.", "Spin–orbit coupling, which is left out, narrows the least direct gap by 0.07 eV, and may move the onsets by as much."]}, "run_times": {"this_property": ["HSE06 single point with band energies, 3 runs (12 atoms, 64 k-points): from 38 s (bands at 10 k-points) to 51 s (bands at 4 k-points) on 16 vCPUs, summing to 2.1 min.", "HSE06 single point (12 atoms, 64 k-points): 45 s on 16 vCPUs (Intel Xeon).", "r²SCAN single point with independent-particle optics (12 atoms, 135 k-points, 159 bands, k·p interpolation between the k-points): 3.4 min on 4 vCPUs (Intel Xeon).", "r²SCAN single point with independent-particle optics (12 atoms, 135 k-points, 1 k-point for the optics, 26 empty bands): 98 s on 4 vCPUs (Intel Xeon).", "Together these used 66 vCPU-minutes."]}}